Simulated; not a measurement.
{"formula": "Rb2KMn3Br9", "space_group": "R-3m", "property": "magnetic ground state among collinear orders", "method": {"name": "r²SCAN+U+rVV10 (U = 1.7 eV on Mn)", "program": "dft", "known_error": "On oxides and halides with a U in our tests, it told rightly whether a magnet has a net moment or is an antiferromagnet in 158 of 184, missed measured ordered moments by 0.3 μB on average, and gave an order to 10 of 11 that really have none. Its competing phases and elements may have used any of our builds. Put on one zero, their energies agreed within 0.13 meV per atom in nine of ten, but about one magnetic run in fifty ended in another state."}, "notes": ["The moments are spins alone, and a site's is that within a sphere whose radius is about 0.4 of its atom's shortest bond.", "A label such as Mn1 counts that element's sites, in the structure's order.", "In our tests on five chlorides and bromides, the gap in r²SCAN with a U was up to 1.5 eV too narrow."], "caution": "Some of these results are doubtful; see the notes after them.", "values": {"magnetic_order": "antiferromagnetic", "kind_of_order_is_decided_in_this_method": true, "net_moment_μB_per_formula_unit": 0.0, "site_moments_μB": {"Mn1": [4.53, -4.53], "Mn2": [4.5, -4.5]}, "list_of_orders": [{"order": "the ground state's order (spins opposed in all of the Mn1–Mn2 pairs at 3.22 Å and all of the Mn2–Mn2 pairs at 5.30 Å)", "energy_meV_per_magnetic_atom": -31}, {"order": "spins opposed in all of the Mn1–Mn2 pairs at 3.22 Å and 2/3 of the Mn2–Mn2 pairs at 5.30 Å", "energy_meV_per_magnetic_atom": -27}, {"order": "spins opposed in all of the Mn1–Mn2 pairs at 3.22 Å and 1/3 of the Mn2–Mn2 pairs at 5.30 Å", "energy_meV_per_magnetic_atom": -23}, {"order": "parallel spins", "energy_meV_per_magnetic_atom": 0}]}, "structure": {"cell": {"a": 7.448, "c": 28.423}, "sites": [["Rb", "6c", 0, 0, 0.2245], ["K", "3a", 0, 0, 0], ["Mn", "3b", 0, 0, 0.5], ["Mn", "6c", 0, 0, 0.3878], ["Br", "9e", 0.5, 0, 0], ["Br", "18h", 0.1666, 0.8334, 0.5563]], "relaxed_in": "r²SCAN+U+rVV10 (U = 1.7 eV on Mn)", "starting_structure": "a calculated one, made by putting other elements into a structure from the Materials Project or the Crystallography Open Database and relaxing it with the learned potential PET-OMat"}, "ground_state": {"method": "r²SCAN+U+rVV10", "program": "dft", "energy_above_hull_meV_per_atom": 22}, "notes_on_the_results": {"notes": ["By their coarse meshes of k-points, the list's energies can be several meV off.", "Spins are opposed in all of the Mn1–Mn2 pairs at 3.19 Å. The spins form alternating (001) layers, 3.2 Å apart. The pairs that Br bridges at over 140° are Mn–Br–Mn at 5.30 Å (180°), all opposed.", "This is the lowest state found from ten collinear starts. The list's distances and energies, per Mn, are from rougher runs with fewer k-points, on the structure relaxed from parallel spins. With the two compared states relaxed and with the full k-points, this state lies 32 meV per Mn below parallel spins. The list leaves out further states, from −23 up."]}}